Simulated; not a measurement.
{"formula": "Si", "space_group": "I-43m", "property": "Bader charges", "method": {"name": "r²SCAN, with Bader's analysis of the density", "program": "our DFT code", "known_error": "In our tests on over 100 crystals, our DFT code's and VASP's mean charges of an element differed by 0.01 e in the median, and by about 0.3 e at most, in perchlorates, where our DFT code's match a calculation with all the electrons."}, "notes": ["Sites are numbered by element in the order of the structure's list, and are given only where an element's atoms differ by 0.05 e or more.", "A Bader charge is not an oxidation state: in a salt it's usually smaller, and in an alloy it also counts how the atoms share the space.", "Our own script averages the atoms' charges, and gives any maximum of the density on a bond between two like atoms of a non-metal or metalloid to those atoms.", "The remaining notes are on the crystal's structure and ground state.", "The gap in r²SCAN is typically 20 to 30% too narrow, by our tests."], "caution": "The crystal's structure or ground state is in some doubt; see the notes after the results.", "structure": {"cell": {"a": 10.061}, "sites": [["Si", "2a", 0, 0, 0], ["Si", "8c", 0.1357, 0.1357, 0.1357], ["Si", "12d", 0.25, 0.5, 0], ["Si", "24g", 0.0847, 0.0847, 0.3567]], "relaxed_in": "r²SCAN", "starting_structure": "a calculated one from the Alexandria database"}, "values": {"mean_charges_e": {"Si": 0.0}, "charges_of_unlike_sites_e": {"Si1": -0.01, "Si2": 0.05, "Si3": -0.02, "Si4": -0.01}, "mean_basin_volumes_Å3": {"Si": 21.6}}, "ground_state": {"method": "r²SCAN", "program": "our DFT code", "energy_above_hull_meV_per_atom": 108, "magnetic_order": "none"}, "notes_on_the_results": {"notes": ["The basins leave out 2% of the cell, where the density is under 0.001 electrons per bohr³.", "The remaining notes are on the crystal's structure and ground state.", "Another structure of this formula, a measured one (COD 4104917) in space group Fd-3m, lies 108 meV per atom below the crystal."]}, "run_times": {"this_property": ["Our DFT code, r²SCAN single point with Bader charges (23 atoms, 5×5×5 k-mesh): 34 s on 4 vCPUs (AMD EPYC)."]}}